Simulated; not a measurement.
{"formula": "Bi12GeO20", "space_group": "I23", "property": "quasiparticle band gap", "method": {"name": "G₀W₀ from r²SCAN, without phonons or spin–orbit coupling, but for the values that name the coupling", "program": "dft", "known_error": "In our tests on nine simple compounds of Tl, Pb or Bi, G₀W₀ from r²SCAN was 0.3 eV too wide on average with spin–orbit coupling."}, "notes": ["For the gap with spin–orbit coupling, each band edge is moved as the coupling moves it in r²SCAN.", "The DFT code gives the quasiparticle levels, and our own scripts extrapolate them in plane waves and k-points and interpolate them onto a denser mesh of k-points.", "Coordinates of k are in the reciprocal axes of the conventional cell."], "caution": "The crystal's structure or ground state is in some doubt; see the notes after the results.", "structure": {"cell": {"a": 10.191}, "sites": [["Bi", "24f", 0.0165, 0.1762, 0.6813], ["Ge", "2a", 0, 0, 0], ["O", "8c", 0.1004, 0.1004, 0.1004], ["O", "8c", 0.3049, 0.3049, 0.3049], ["O", "24f", 0.0127, 0.3663, 0.2514]], "relaxed_in": "r²SCAN", "starting_structure": "a measured one from the Crystallography Open Database"}, "values": {"band_gap_eV": 3.82, "gap_type": "indirect", "valence_top_at": "Γ", "conduction_bottom_at": "H", "least_direct_gap_eV": 4.17, "least_direct_gap_at": "near k = (0.6, 0, 0)", "numerical_error_eV": 0.09, "quasiparticle_weight_at_valence_top": 0.76, "quasiparticle_weight_at_conduction_bottom": 0.82, "gap_between_the_same_states_in_r²SCAN_eV": 2.94, "gap_between_the_same_states_with_bare_exchange_eV": 10.3, "band_gap_with_spin_orbit_eV": 3.49, "conduction_bottom_with_spin_orbit_at": "near k = (0.67, 0, 0)", "least_direct_gap_with_spin_orbit_eV": 3.76}, "measured": ["The measured band gap is 3.25 eV, at an unstated temperature, taken here to be of the form with space group I23 (quoted by Matusevich, thesis, 2011).", "A measured gap includes the effects of vibrations and of spin–orbit coupling, which usually narrow it, and an optical one is lower again by the exciton's binding. Where the gap is indirect, a value that isn't said to be direct or indirect may be the lowest direct gap.", "Measured: band gap 3.2 eV (single crystal).", "Measured: band gap 3.25 eV (photoconductivity)."], "ground_state": {"method": "r²SCAN", "program": "dft", "energy_above_hull_meV_per_atom": 0, "band_gap_eV": 2.94, "band_gap_with_spin_orbit_eV": 2.62, "magnetic_order": "none"}, "notes_on_the_results": {"notes": ["On 16 k-points, with the screening and the empty bands cut off at 100 eV, G₀W₀'s gap is an unconverged 3.39 eV. Extrapolating the mesh, from 8 and 16 points, changes that by 0.00 eV. Extrapolating the basis, by runs with harder PAW files and cutoffs of up to 260 eV on a coarser mesh, and by a remainder that is fitted to higher cutoffs in small cells, changes it by +0.43 eV. The numerical error is about ±0.09 eV, mostly from the basis.", "The remaining notes are on the crystal's structure and ground state.", "The ground state's band edges weren't searched for again with spin–orbit coupling, so its gap with that may be too wide."]}, "run_times": {"this_property": ["G₀W₀@r²SCAN quasiparticle energies with their ground state, 3 runs (33 atoms): from 30 s (2×2×2 k-mesh, 1,359 bands, 100 eV screening cutoff) to 1.7 min (16 k-points, 1,359 bands, 100 eV screening cutoff) on 16 vCPUs (AMD EPYC), summing to 3.4 min.", "G₀W₀@r²SCAN quasiparticle energies with their ground state, 2 runs (33 atoms, 1 k-point): 26 s (1,359 bands, 100 eV screening cutoff) and 74 s (1,498 bands, 105 eV screening cutoff) on 4 vCPUs (AMD EPYC).", "G₀W₀@r²SCAN quasiparticle energies with their ground state (33 atoms, 1 k-point, 5,243 bands, 260 eV screening cutoff): 2.3 min on 60 vCPUs (AMD EPYC).", "r²SCAN single point with band energies, 2 runs (33 atoms, 3×3×3 k-mesh): 23 s (bands at 1 k-point) and 25 s (bands at 2 k-points) on 4 vCPUs (AMD EPYC).", "r²SCAN+SOC single point with band energies (33 atoms, 3×3×3 k-mesh, with a search for the band edges over many further k-points): 57 s on 16 vCPUs (AMD EPYC).", "Together these used 3.7 vCPU-hours."]}}